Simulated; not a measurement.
{"formula": "RbKMgH4", "space_group": "Cmcm", "property": "refractive index and optical absorption", "method": {"name": "r²SCAN by independent particles, moved to HSE06's gap, without excitons, local fields, phonons or spin–orbit coupling", "program": "dft", "known_error": "In our tests on 54 crystals with direct gaps over 1.2 eV, it missed the refractive index measured below the gap by 3% on average, while Abbe numbers were about a quarter too high, and absorption near the edge was often only half the measured."}, "notes": ["Coordinates of k are in the reciprocal axes of the conventional cell.", "The remaining notes are on the crystal's structure and ground state.", "The gap in r²SCAN is typically 20 to 30% too narrow, by our tests."], "structure": {"cell": {"a": 5.771, "b": 13.868, "c": 5.768}, "sites": [["Rb", "4c", 0, 0.1015, 0.25], ["K", "4c", 0, 0.3893, 0.25], ["Mg", "4c", 0, 0.7496, 0.25], ["H", "4c", 0, 0.6044, 0.25], ["H", "4c", 0, 0.8917, 0.25], ["H", "8d", 0.25, 0.25, 0]], "relaxed_in": "r²SCAN", "starting_structure": "a calculated one from the Alexandria database"}, "values": {"refractive_index_at_long_wavelengths": 1.71, "electronic_permittivity": 2.93, "refractive_index_at_589_nm": 1.76, "refractive_index_at_589_nm_by_polarisation": {"along a": 1.76, "along b": 1.75, "along c": 1.76}, "birefringence_at_long_wavelengths": 0.003, "birefringence_at_589_nm": 0.002, "abbe_number": 23, "onset_of_direct_absorption_at_1_per_μm_eV": 4.72, "onset_above_band_gap_eV": 0.34, "onset_of_direct_absorption_at_10_per_μm_eV": 5.01, "direct_absorption_at_589_nm_per_μm": 0, "efficiency_of_an_ideal_solar_cell_0.5_μm_thick_by_direct_absorption_percent": 0.0}, "ground_state": {"method": "r²SCAN", "program": "dft", "energy_above_hull_meV_per_atom": 3, "magnetic_order": "none"}, "notes_on_the_results": {"notes": ["Every transition is moved up by 0.53 eV, which makes the least direct gap 4.71 eV, as in HSE06. The band gap in HSE06 is 4.38 eV, and without phonons nothing is absorbed between the two.", "The transition across r²SCAN's least direct gap, at a point near k = (0.5, 0, 0.5), is weak: its Kane energy 2|p|²/m is 0.83 eV, as a mean over polarisations (0.03 along a, 2.5 along b and 0.01 along c). Several states lie at each end, and the Kane energy is summed over those at one end. The first transition at that point whose mean Kane energy is 1 eV or more lies 0.86 eV higher.", "Some polarisation reaches 1 per μm at 4.71 eV, and at 4.84 eV all of them do, a spread of 0.13 eV. By axis, it is first reached at 4.83 eV along a, 4.71 eV along b and 4.84 eV along c.", "Up to 12 eV, the mean ε₂, smoothed by 0.1 eV, has peaks of 4.1 at 5.8 eV and 5.0 at 7.6 eV.", "The onsets share the error of HSE06's gap. In our tests on crystals other than halides to which it gave 4 to 6 eV, HSE06 missed 14 measured band gaps by 0.4 eV on average, nearly always too narrow, and 28 edges of absorption by as much, either way."]}, "run_times": {"this_property": ["HSE06 single point with band energies (14 atoms, 24 k-points, bands at 9 k-points): 9 s on 16 vCPUs (AMD EPYC).", "r²SCAN single point with independent-particle optics (14 atoms, 72 k-points, 36-point k-mesh for the optics, 80 bands, k·p interpolation between the k-points): 25 s on 4 vCPUs (AMD EPYC).", "r²SCAN single point with independent-particle optics (14 atoms, 72 k-points, 1 k-point for the optics, 27 empty bands): 8 s on 4 vCPUs (AMD EPYC).", "Together these used 4.6 vCPU-minutes."]}}